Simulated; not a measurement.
{"reaction": "AlH2(OiPr) → AlH(OiPr) + H", "what": "Loss of H from dihydrido(isopropoxo)aluminium as a radical, in the gas", "ligands": {"OiPr": "isopropoxo"}, "about": "Each species is calculated as one uncharged molecule in vacuum, in its lowest form found, whatever its form in a real solid, liquid or vapour. Molecules are chosen to fill series, and some have never been made.", "series": ["Loss of H from MH2(OiPr) as a radical, in the gas", "Loss of X from Al(OiPr)X2 as a radical, in the gas", "Loss of H from AlH2Z as a radical, in the gas"], "method": {"program": "The DFT code, in Gaussian basis sets, with all electrons and scalar relativity (X2C).", "structures": "Shapes, conformers and spins were searched with the learned potential OrbMol-v2. The lowest few of each spin were then relaxed in PBE0-D3(BJ), which also gave the harmonic vibrations. That used x2c-TZVPPall on C and H, and the energies' basis on other atoms.", "energies": "Single points on those structures, each with a search for lower electronic states, in x2c-TZVPPall (quadruple zeta from K on) with added diffuse functions, and with no counterpoise correction. Open shells are unrestricted, and so is a singlet where that lowers it. Each species has the spin that is lowest in ωB97M-V, which is the main method. ωB97M(2) is a double hybrid.", "CCSD(T)": "On restricted Hartree–Fock orbitals, in x2c-TZVPPall, plus MP2's change on going to x2c-QZVPPall with added diffuse functions. Hf to Hg instead have cc-pwCVTZ-PP and cc-pwCVQZ-PP, with core potentials. The valence is correlated, with any shells just under it, and the rest is frozen. It isn't extrapolated to a complete basis.", "thermal_terms": "An ideal gas at 1 bar, of rigid rotors with PBE0-D3(BJ)'s unscaled harmonic vibrations. The entropy of modes under about 100 cm⁻¹ is damped by Grimme's formula. Only one conformer counts, so entropies and free energies of floppy molecules are rough. All the methods share these terms, and the spin–orbit shift.", "charges_and_bond_orders": "Intrinsic charges and spin populations come from the DFT code's own form of intrinsic atomic orbitals, and bond orders are Wiberg–Mayer indices in similar orbitals.", "spin_orbit_coupling": "Only degenerate radicals' first-order lowering is counted, from their PBE0 orbitals, or for a free atom from the DFT code's built-in PBE atom."}, "check_against_measurements": "This reaction counts as unchecked, as the check had too few cases like it. On 36 measured main-group bond enthalpies (nearly all to H, halogens or alkyls, and none of them to Ga or In), ωB97M-V is off by a mean of 10 kJ/mol (3.1%), and passes the marks that were set beforehand.", "check_of_the_search": "Of 139 random reactions that were searched again, with 2.5 times the effort and other random starts, 0 of 263 species and 2 of 32 saddles came out over 4 kJ/mol lower. The largest fall in a barrier was 41 kJ/mol (13%). The reaction enthalpies moved by a mean of 0.1 kJ/mol (0.04%). That leaves out 1 whose repeat hadn't ended.", "products_less_reactants": {"enthalpy_at_298_K_kJ_per_mol": {"ωB97M-V": 360.2, "PBE0-D3(BJ)": 332.5, "r²SCAN-D4": 335.9, "ωB97M(2)": 355.5, "CCSD(T)": 355.5}, "agreement": "The 5 values agree on its sign. They span 28 kJ/mol, or 8% of ωB97M-V's.", "its_parts_kJ_per_mol": {"ωB97M-V electronic energy": 375.2, "spin–orbit shift": 0.0, "PBE0-D3(BJ) zero-point energy": -20.6, "heating to 298 K": 5.5}, "PBE0-D3(BJ)_entropy_at_298_K_J_per_mol_K": 117, "ωB97M-V_Gibbs_energy_at_1_bar_kJ_per_mol": {"298 K": 325, "500 K": 301, "700 K": 276}, "D3(BJ)_dispersion's_part_of_PBE0's_value_kJ_per_mol": 0.3}, "the_broken_bond_in_PBE0-D3(BJ)": {"ligand": "H", "distances_Å": {"Al–H": 1.584}, "bond_order": 0.89, "relaxed_force_constant_N_per_m": 211, "ligand's_intrinsic_charge_e": -0.25, "ligand's_Bader_charge_e": -0.74, "electronic_energy_to_part_the_unrelaxed_fragments_kJ_per_mol": 348, "their_relaxation_afterwards_kJ_per_mol": {"the rest": -1, "the ligand": 0}}, "ceilings_on_the_rate": {"method": "A rough ceiling, as no path was searched: the equilibrium constant, times the rate at which the two products would rejoin if every collision of hard spheres 5 Å across did so, and at most kT/h. A barrier to rejoining, a change of spin or the need to line up makes the real rate lower, perhaps by powers of ten. It's the forward rate alone, in the high-pressure limit, so a small molecule at a reactor's pressure can be far slower, and a surface far faster. The rates aren't checked against measurements, and an error of 10 kJ/mol changes one 8-fold at 300 °C. The methods share their entropies, whose error can be tenfold too, and isn't in the spread.", "200 °C": {"log10_of_the_rate_per_s": {"ωB97M-V": -23.0, "PBE0-D3(BJ)": -20.0, "r²SCAN-D4": -20.3, "ωB97M(2)": -22.5, "CCSD(T)": -22.5}, "spread_across_methods_in_powers_of_ten": 3.1, "in_ωB97M-V": {"set_by": "the products' parting", "ΔH_kJ_per_mol": 362, "log10_of_the_prefactor_of_exp(−ΔH/RT)_per_s": 17.0}}, "300 °C": {"log10_of_the_rate_per_s": {"ωB97M-V": -16.1, "PBE0-D3(BJ)": -13.6, "r²SCAN-D4": -13.9, "ωB97M(2)": -15.7, "CCSD(T)": -15.6}, "spread_across_methods_in_powers_of_ten": 2.5, "in_ωB97M-V": {"set_by": "the products' parting", "ΔH_kJ_per_mol": 363, "log10_of_the_prefactor_of_exp(−ΔH/RT)_per_s": 17.0}}, "400 °C": {"log10_of_the_rate_per_s": {"ωB97M-V": -11.2, "PBE0-D3(BJ)": -9.0, "r²SCAN-D4": -9.3, "ωB97M(2)": -10.8, "CCSD(T)": -10.8}, "spread_across_methods_in_powers_of_ten": 2.1, "in_ωB97M-V": {"set_by": "the products' parting", "ΔH_kJ_per_mol": 363, "log10_of_the_prefactor_of_exp(−ΔH/RT)_per_s": 17.0}}}, "species": [{"species": "AlH2(OiPr)", "name": "dihydrido(isopropoxo)aluminium", "formula": "C3H9AlO", "spin": "singlet", "starts_relaxed": {"by the learned potential": 32, "by DFT, until clearly higher": 3}, "in_PBE0-D3(BJ)": {"bonds_to_the_centre": [{"ligand": "H", "count": 2, "distances_Å": {"Al–H": 1.584}, "bond_order": 0.89, "relaxed_force_constant_N_per_m": 211, "ligand's_intrinsic_charge_e": -0.25}, {"ligand": "OiPr", "count": 1, "distances_Å": {"Al–O": 1.687}, "bond_order": 0.84, "relaxed_force_constant_N_per_m": 408, "ligand's_intrinsic_charge_e": -0.48}], "angles_degrees": {"H–Al–H": [125], "H–Al–O": [117, 119]}, "centre's_charge_e": {"intrinsic": 0.96, "Bader": 2.31}, "dipole_moment_D": 0.94, "highest_filled_level_eV": -8.03, "orbital_gap_eV": 6.99, "zero_point_energy_kJ_per_mol": 293.1, "entropy_at_298_K_J_per_mol_K": 351, "strongest_harmonic_infrared_bands_[cm⁻¹,km/mol]": [[610, 215], [776, 256], [1201, 141], [1919, 146], [1956, 185]], "atoms_Å": "Al 0.000 0.000 0.000; H 0.021 -0.621 1.457; H -1.295 0.211 -0.872; C 3.324 1.866 -0.152; C 2.793 0.449 -0.233; C 3.622 -0.413 -1.164; O 1.461 0.479 -0.693; H 2.720 2.467 0.530; H 4.356 1.875 0.204; H 3.292 2.333 -1.139; H 2.826 0.006 0.774; H 4.661 -0.458 -0.831; H 3.229 -1.431 -1.201; H 3.598 0.000 -2.175"}}, {"species": "AlH(OiPr)", "name": "hydrido(isopropoxo)aluminium", "formula": "C3H8AlO", "spin": "doublet", "⟨S²⟩_in_ωB97M-V": 0.752, "starts_relaxed": {"by the learned potential": 32, "by DFT, until clearly higher": 3}, "in_PBE0-D3(BJ)": {"bonds_to_the_centre": [{"ligand": "H", "count": 1, "distances_Å": {"Al–H": 1.604}, "bond_order": 0.92, "relaxed_force_constant_N_per_m": 184, "ligand's_intrinsic_charge_e": -0.21}, {"ligand": "OiPr", "count": 1, "distances_Å": {"Al–O": 1.689}, "bond_order": 0.89, "relaxed_force_constant_N_per_m": 385, "ligand's_intrinsic_charge_e": -0.47}], "angles_degrees": {"H–Al–O": [114]}, "centre's_charge_e": {"intrinsic": 0.68, "Bader": 1.53}, "centre's_intrinsic_spin_population": 0.81, "dipole_moment_D": 1.19, "highest_filled_level_eV": -5.54, "orbital_gap_eV": 3.36, "zero_point_energy_kJ_per_mol": 272.5, "entropy_at_298_K_J_per_mol_K": 353, "strongest_harmonic_infrared_bands_[cm⁻¹,km/mol]": [[564, 81], [1069, 86], [1203, 214], [1796, 202], [3131, 100]], "atoms_Å": "Al 0.000 0.000 0.000; H -0.136 1.592 -0.134; C 3.058 -2.021 -1.200; C 2.274 -1.789 0.077; C 3.173 -1.771 1.298; O 1.594 -0.559 -0.014; H 2.392 -2.036 -2.063; H 3.785 -1.218 -1.342; H 3.593 -2.972 -1.160; H 1.546 -2.605 0.192; H 2.587 -1.608 2.204; H 3.903 -0.963 1.212; H 3.709 -2.716 1.399"}}, {"species": "H", "name": "hydrogen atom", "formula": "H", "smiles": "[H]", "spin": "doublet", "⟨S²⟩_in_ωB97M-V": 0.75}], "run_times": ["search over shapes, conformers and spins, with the learned potential OrbMol-v2, 2 runs (13 to 14 atoms): 54 to 57 s each on 4 vCPUs (AMD EPYC).", "PBE0-D3(BJ) relaxations and vibrations, in the DFT code, 3 runs (1 to 14 atoms): 4 to 206 s each on 4 vCPUs (AMD EPYC, Intel Xeon).", "single points in four functionals, with PBE0's charges and bond orders, in the DFT code, 3 runs (1 to 14 atoms): 7 to 100 s each on 4 vCPUs (AMD EPYC, Intel Xeon).", "CCSD(T) in a triple-zeta basis, and MP2 in a quadruple-zeta one, in the DFT code, 2 runs (13 to 14 atoms): 43 to 112 s each on 16 vCPUs (AMD EPYC).", "CCSD(T) in a triple-zeta basis, and MP2 in a quadruple-zeta one, in the DFT code (1 atoms): 2 s on 4 vCPUs (AMD EPYC).", "PBE0-D3(BJ) single points of the two unrelaxed fragments, in the DFT code (13 atoms): 11 s on 4 vCPUs (AMD EPYC)."]}